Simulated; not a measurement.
{"formula": "Y4PTe2Se", "space_group": "P2/m", "property": "Bader charges", "method": {"name": "r²SCAN+rVV10, with Bader's analysis of the density", "program": "our DFT code", "known_error": "In our tests on over 100 crystals, our DFT code's and VASP's mean charges of an element differed by 0.01 e in the median, and by about 0.3 e at most, in perchlorates, where our DFT code's match a calculation with all the electrons."}, "notes": ["A Bader charge is not an oxidation state: in a salt it's usually smaller, and in an alloy it also counts how the atoms share the space.", "Our own script averages the atoms' charges, and gives any maximum of the density on a bond between two like atoms of a non-metal or metalloid to those atoms.", "Electrons between the atoms, as in an electride, count as an atom's unless the density has a maximum there.", "The values leave out spin–orbit coupling."], "structure": {"cell": {"a": 7.185, "b": 4.135, "c": 7.395, "beta": 108.77}, "sites": [["Y", "2m", 0.2483, 0, 0.7853], ["Y", "2n", 0.2253, 0.5, 0.2105], ["P", "1a", 0, 0, 0], ["Te", "1f", 0, 0.5, 0.5], ["Te", "1g", 0.5, 0, 0.5], ["Se", "1e", 0.5, 0.5, 0]], "relaxed_in": "r²SCAN+rVV10", "starting_structure": "a calculated one from the Alexandria database"}, "values": {"mean_charges_e": {"Y": 1.7, "P": -2.23, "Te": -1.45, "Se": -1.67}, "mean_basin_volumes_Å3": {"Y": 16.3, "P": 31.6, "Te": 39.7, "Se": 31.8}}, "ground_state": {"method": "r²SCAN+rVV10", "program": "our DFT code", "energy_above_hull_meV_per_atom": 8, "magnetic_order": "none"}, "run_times": {"this_property": ["Our DFT code, r²SCAN+rVV10 single point with Bader charges (8 atoms, 420 k-points): 16 s on 16 vCPUs (AMD EPYC)."]}}